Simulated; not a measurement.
{"formula": "LaAg(IO3)4", "space_group": "Cc", "property": "Bader charges", "method": {"name": "r²SCAN+rVV10, with Bader's analysis of the density", "program": "our DFT code", "known_error": "In our tests on over 100 crystals, our DFT code's and VASP's mean charges of an element differed by 0.01 e in the median, and by about 0.3 e at most, in perchlorates, where our DFT code's match a calculation with all the electrons."}, "notes": ["Sites are numbered by element in the order of the structure's list, and are given only where an element's atoms differ by 0.05 e or more.", "A Bader charge is not an oxidation state: in a salt it's usually smaller, and in an alloy it also counts how the atoms share the space.", "Our own script averages the atoms' charges, and gives any maximum of the density on a bond between two like atoms of a non-metal or metalloid to those atoms.", "The values leave out spin–orbit coupling.", "The remaining notes are on the crystal's structure and ground state.", "r²SCAN+rVV10 puts Cu's and Ag's filled d levels too high, so such a compound's gap is typically 0.8 to 1.5 eV too narrow, and can close.", "With spin–orbit coupling a gap in r²SCAN+rVV10 is usually too narrow, so it needn't be nearer the real one than the gap without."], "caution": "The crystal's structure or ground state is in some doubt; see the notes after the results.", "structure": {"cell": {"a": 31.651, "b": 5.591, "c": 12.917, "beta": 90.44}, "sites": [["Ag", "4a", 0.0014, 0.2129, -0.0016], ["Ag", "4a", 0.0739, 0.2582, 0.4135], ["La", "4a", 0.1174, 0.2975, 0.1169], ["La", "4a", 0.4096, 0.1922, 0.1184], ["I", "4a", 0.0298, 0.2377, 0.6604], ["I", "4a", 0.1366, 0.1952, 0.8257], ["I", "4a", 0.1946, 0.2395, 0.5203], ["I", "4a", 0.2334, 0.3074, 0.2518], ["I", "4a", 0.2925, 0.1821, 0.9867], ["I", "4a", 0.3318, 0.2596, 0.7221], ["I", "4a", 0.3918, 0.2962, 0.4084], ["I", "4a", 0.4733, 0.2028, 0.8221], ["O", "4a", 0.0097, 0.0476, 0.3135], ["O", "4a", 0.0131, 0.493, 0.8675], ["O", "4a", 0.052, 0.4592, 0.5707], ["O", "4a", 0.0582, 0.0159, 0.1079], ["O", "4a", 0.1004, 0.3801, 0.7473], ["O", "4a", 0.1034, 0.1705, 0.9389], ["O", "4a", 0.1189, 0.098, 0.2825], ["O", "4a", 0.1492, 0.4297, 0.4855], ["O", "4a", 0.1676, 0.0564, 0.6157], ["O", "4a", 0.1872, 0.4421, 0.1886], ["O", "4a", 0.1916, 0.0362, 0.4104], ["O", "4a", 0.234, 0.4883, 0.3675], ["O", "4a", 0.2561, 0.0174, 0.0684], ["O", "4a", 0.2731, 0.4581, 0.1748], ["O", "4a", 0.2903, 0.0049, 0.8699], ["O", "4a", 0.3357, 0.4451, 0.8375], ["O", "4a", 0.3409, 0.0569, 0.0426], ["O", "4a", 0.3608, 0.4433, 0.6311], ["O", "4a", 0.3751, 0.0528, 0.7544], ["O", "4a", 0.4109, 0.4305, 0.9652], ["O", "4a", 0.4236, 0.3356, 0.293], ["O", "4a", 0.4284, 0.0956, 0.4769], ["O", "4a", 0.4696, 0.1035, 0.6872], ["O", "4a", 0.4824, 0.3402, 0.0849]], "relaxed_in": "r²SCAN+rVV10", "starting_structure": "a calculated one from the Materials Project"}, "values": {"mean_charges_e": {"Ag": 0.75, "La": 2.31, "I": 2.7, "O": -1.16}, "charges_of_unlike_sites_e": {"I1": 2.72, "I2": 2.72, "I3": 2.72, "I4": 2.68, "I5": 2.68, "I6": 2.72, "I7": 2.75, "I8": 2.62, "O1": -1.11, "O2": -1.09, "O3": -1.16, "O4": -1.16, "O5": -1.18, "O6": -1.14, "O7": -1.15, "O8": -1.18, "O9": -1.18, "O10": -1.18, "O11": -1.15, "O12": -1.12, "O13": -1.14, "O14": -1.14, "O15": -1.12, "O16": -1.14, "O17": -1.18, "O18": -1.17, "O19": -1.19, "O20": -1.17, "O21": -1.17, "O22": -1.18, "O23": -1.15, "O24": -1.16}, "mean_basin_volumes_Å3": {"Ag": 18.8, "La": 17.8, "I": 16.8, "O": 15.1}}, "ground_state": {"method": "r²SCAN+rVV10", "program": "our DFT code", "energy_above_hull_meV_per_atom": 7, "magnetic_order": "none"}, "notes_on_the_results": {"notes": ["The remaining notes are on the crystal's structure and ground state.", "The ground state's band edges weren't searched for again with spin–orbit coupling, so its gap with that may be too wide."]}, "run_times": {"this_property": ["Our DFT code, r²SCAN+rVV10 single point with Bader charges (72 atoms, 40 k-points): 3.5 min on 16 vCPUs (Intel Xeon)."]}}